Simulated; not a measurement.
{"formula": "WNiPt6", "space_group": "I4/mmm", "property": "relaxed structure and formation energy", "method": {"name": "r²SCAN", "program": "our DFT code", "known_error": "On alloys and other crystals with few anions or none in our tests, it missed measured formation enthalpies by 0.05 eV per atom and volumes by 1.5% on average. Its competing phases and elements may have used any of our builds. Put on one zero, their energies agreed within 0.13 meV per atom in nine of ten, but about one magnetic run in fifty ended in another state."}, "notes": ["A learned potential took the relaxation's first steps, and DFT finished it. No distortion of lower symmetry was looked for, except any that an order of spins or orbitals brings, so the crystal may be unstable against one.", "The values with spin–orbit coupling rest on a further run, with no atom moved. All the others leave it out. In our tests on six compounds, our DFT code and VASP differed by 0.01 eV per atom on average in the coupling's effect on the formation energy.", "The hull is built from a list of measured and predicted phases of these elements, in the same method. Most of those were relaxed by a learned potential and then loosely by DFT, which in a few left the potential's cell as it was.", "In our tests the cohesive energies of 22 transition metals missed by 0.4 eV per atom on average, and a compound carries its elements' errors in proportion.", "The states at the Fermi level are averaged over about 0.1 eV.", "A label such as Pt1 counts that element's sites, in the structure's order.", "The formation energy is relative to bcc W, ferromagnetic fcc Ni and fcc Pt.", "Our list of phases has no other structure of this formula, so none was compared."], "structure": {"cell": {"a": 3.89, "c": 15.608}, "sites": [["W", "2a", 0, 0, 0], ["Ni", "2b", 0, 0, 0.5], ["Pt", "4e", 0, 0, 0.2531], ["Pt", "8g", 0, 0.5, 0.1156]], "relaxed_in": "r²SCAN", "before_relaxation": {"source": "a calculated one from the Alexandria database", "space_group": "I4/mmm", "cell": {"a": 3.919, "c": 15.801}, "sites": [["W", "2a", 0, 0, 0], ["Ni", "2b", 0, 0, 0.5], ["Pt", "4e", 0, 0, 0.2532], ["Pt", "8g", 0, 0.5, 0.1157]]}}, "values": {"formation_energy_eV_per_atom": -0.182, "energy_above_hull_meV_per_atom": 38, "cohesive_energy_eV_per_atom": 6.02, "band_gap_eV": 0.0, "states_at_fermi_level_per_eV_per_atom": 0.67, "unenhanced_sommerfeld_coefficient_mJ_per_K2_per_mol_of_atoms": 1.57, "density_g_per_cm3": 19.87, "volume_Å3_per_atom": 14.76, "magnetic_order": "none", "formation_energy_with_spin_orbit_eV_per_atom": -0.172, "band_gap_with_spin_orbit_eV": 0.0, "states_at_fermi_level_with_spin_orbit_per_eV_per_atom": 0.66, "dimensions_of_bonding": 3, "is_polar": false, "nearest_neighbours_Å": {"Ni–Pt": 2.65, "W–Pt": 2.65, "Pt–Pt": 2.75}, "neighbours": {"W": "8 Pt at 2.65 Å and 4 Ni at 2.75 Å [cuboctahedron]", "Ni": "8 Pt at 2.65 Å and 4 W at 2.75 Å [cuboctahedron]", "Pt1": "12 Pt (4 at 2.75, 4 at 2.83 and 4 at 2.90 Å) [cuboctahedron]", "Pt2": "2 W at 2.65 Å, 2 Ni at 2.65 Å and 8 Pt (4 at 2.75, 2 at 2.83 and 2 at 2.90 Å) [cuboctahedron]"}, "shortest_distances_of_other_pairs_Å": {"W–W": 3.89, "Ni–Ni": 3.89}, "lowest_mixture_of_other_formulas": [{"formula": "WPt4", "space_group": "I4/m", "share_of_atoms": 0.469, "formation_energy_eV_per_atom": -0.276, "structure_is_by_analogy": true}, {"formula": "WPt8", "space_group": "I4/mmm", "share_of_atoms": 0.281, "formation_energy_eV_per_atom": -0.208, "structure_is_from": "OQMD"}, {"formula": "NiPt", "space_group": "P4/mmm", "share_of_atoms": 0.25, "formation_energy_eV_per_atom": -0.132, "structure_is_from": "the Materials Project"}], "energy_above_that_mixture_meV_per_atom": 38}, "notes_on_the_results": {"notes": ["No lower state came from starting with parallel or opposed spins."]}, "run_times": {"relaxation_and_ground_state": ["The learned potential PET-OMat, first guess at the structure, which DFT may not use (8 atoms): 8 s on 4 vCPUs (Intel Xeon).", "Our DFT code, r²SCAN single point, 9 runs: from 11 s (8 atoms, 400 k-points, light settings) to 44 s (16 atoms, 196 k-points, spin-polarised, light settings) on 4 vCPUs (Intel Xeon), summing to 2.9 min.", "Our DFT code, r²SCAN single point, 2 runs (16 atoms, spin-polarised, light settings): 9 s (200 k-points) and 18 s (288 k-points) on 16 vCPUs (AMD EPYC).", "Our DFT code, r²SCAN relaxation (8 atoms, 400 k-points, 5 steps): 22 s on 4 vCPUs (Intel Xeon).", "Our DFT code, r²SCAN single point with band energies (8 atoms, 400 k-points, bands at 172 k-points): 35 s on 4 vCPUs (Intel Xeon).", "Our DFT code, r²SCAN single point with density of states (8 atoms, 144 k-points, 1,152-point k-mesh for the density of states): 19 s on 4 vCPUs (Intel Xeon).", "Our DFT code, r²SCAN+SOC single point with density of states (8 atoms, 144 k-points, 1,152-point k-mesh for the density of states): 24 s on 16 vCPUs (Intel Xeon).", "Together these used 31 vCPU-minutes."]}}